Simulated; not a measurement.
{"property": "XPS core-level shifts at a defect", "host": "zinc-blende ZnSe", "formula": "ZnSe", "space_group": "F-43m", "defect": "Cl on a site of Se", "symbol": "Cl_Se(+1)", "charge": 1, "series": ["Core-level shifts of the host's atoms around a guest on a site of Se in zinc-blende ZnSe"], "method": "Every value is calculated by DFT, and not measured, in the plane-wave PAW program VASP 6.6.1. The cell has 216 sites, on a lattice from r²SCAN in our DFT code, with one mean-value k-point, a cutoff of 320 eV, a finer grid for the density than usual and the PAW files Cl_GW, Se_GW and Zn. The start is the lowest state of this charge in an earlier search of many sites, shapes and spins, in r²SCAN and HSE06. Its relaxation is in the meta-GGA r²SCAN, as a closed shell. That state's bonds, charges and core levels are used to choose at most three atoms, within 5.5 Å of the defect. On that structure, r²SCAN, the screened hybrid HSE06 and the GGA PBEsol give each one's binding energy as the difference of two total energies (ΔSCF), without and with a whole core hole. Its electron leaves the cell, the valence electrons relax, and the atoms and the other core electrons are held. The hole has no spin, and there is no spin–orbit coupling. Such an energy holds a constant of the PAW file, so only its shift is given, from a reference in the same supercell. Our own code aligns each cell with the perfect one by its far atoms' core levels, and takes out the potential of a charged defect's images, as Kumagai and Oba's point charges (Phys. Rev. B 89, 195205) in the crystal's calculated static permittivity. Bader charges are from critic2, with the smooth valence density summed in the whole density's basins, so they can differ from all-electron ones. The warm-ups start from neutral atoms' density, which in a charged cell draws a harmless warning from VASP's mixer (BRMIX).", "definitions": "A positive shift is to a higher binding energy. It's that between two peaks of one sample, with one Fermi level, in the limit of few defects. A defect that moves the Fermi level also moves all the peaks together, which isn't counted. A charged defect's own potential is counted, with no screening by free carriers or by a nearby defect of the other sign. The initial-state part is from the Kohn–Sham core level in the ground state, and the screening part is the rest, which is negative where the electrons screen the hole better than at the reference. The final state is the one that an SCF with a closed shell reached, and there are no satellites, widths or intensities. Few atoms lie beside a dilute defect, so a shift doesn't show that its peak could be seen. A small v is a vacancy.", "lab_check": "This method missed its lab check, whose mark was a mean miss of 25%. On 36 shifts of a host's atom with one or two known bonds changed, r²SCAN's mean miss was 0.63 eV, or 56% of the measured shifts' mean size (59% in HSE06 and 52% in PBEsol). Of the 34 that were measured at 0.3 eV or more, it gave 33 the right sign and 1 almost no shift, but it gave the smaller shift of Si–H in silicon the wrong sign. All are lines of O, C, Si, Ge or As, so no metal's line was checked, and none was measured at a lone defect in a bulk crystal. They are of the same bond at a surface, at an interface or in a film, where its strain, screening and charge differ. Our shift was too large in 13 of the 14 where our defect was charged (mostly O–H), and too small in 15 of the 22 where it was neutral. On 6 shifts between two forms of a guest, mostly in heavily doped or implanted samples, r²SCAN's mean miss was 2.55 eV (89%), with every sign right. Most of that miss is from two shifts in SiO₂ between forms of opposite charge, which it made about 2.5 times too large.", "known_error": "In our tests in r²SCAN, a cell about twice as large moved 35 shifts at 16 charged defects by a mean 0.02 eV (1.5% of their mean size) and at most 0.08, and 12 shifts at 6 neutral ones by a mean 0.04 eV (6%) and at most 0.15, at a deep defect in silicon. A cutoff of 600 eV with harder PAW files for the light elements moved 20 shifts by a mean 0.01 eV (0.7%). Like atoms' core levels in the perfect cells differ by up to 0.04 eV, and mostly by under 0.01, so a shift of under 0.1 eV means little. Searching 61 defects again, with three times the random moves, found a lower state at 7 of their 183 stable charges (4%).", "notes": ["Cl's own line isn't given, as this defect is the reference for Cl's other forms in this crystal."], "lines": [{"line": "Zn 2p", "atom": "Zn4", "which": "the Zn whose bonds the defect changes most, or one of several such, which is on or near a site of its own, 2.6 Å from the nearest part of the defect", "neighbours_in_r²SCAN": "3 Se at 2.41 Å and 1 Cl at 2.63 Å", "Bader_charge_in_r²SCAN_e": 0.84, "against": "the line of Zn in the perfect crystal", "shift_eV": {"r²SCAN": 0.72, "HSE06": 0.74, "PBEsol": 0.64}, "agreement_between_methods": "The three methods agree on the sign. They span 0.10 eV, or 14% of their mean size.", "parts_in_r²SCAN_eV": {"initial_state": 0.59, "screening": 0.13}, "alignment_and_images_included_in_r²SCAN_eV": 0.24, "reference_sites_in_r²SCAN": [{"neighbours": "4 Se at 2.45 Å", "Bader_charge_e": 0.8}]}, {"line": "Se 3d", "atom": "Se7", "which": "of the Se at and around the defect, the one with the largest initial-state shift, which is on or near a site of its own, 4.0 Å from the nearest part of the defect", "neighbours_in_r²SCAN": "4 Zn at 2.41 to 2.48 Å", "Bader_charge_in_r²SCAN_e": -0.79, "against": "the line of Se in the perfect crystal", "shift_eV": {"r²SCAN": 0.4, "HSE06": 0.41, "PBEsol": 0.38}, "agreement_between_methods": "The three methods agree on the sign. They span 0.03 eV, or 8% of their mean size.", "parts_in_r²SCAN_eV": {"initial_state": 0.39, "screening": 0.01}, "alignment_and_images_included_in_r²SCAN_eV": 0.23, "reference_sites_in_r²SCAN": [{"neighbours": "4 Zn at 2.45 Å", "Bader_charge_e": -0.8}]}], "structure_in_r²SCAN": {"shape": "One Cl lies on a 4-fold site of Se, with 4 Zn at 2.62 to 2.63 Å.", "largest_force_eV_per_Å": 0.02, "triplet_above_the_closed_shell_at_this_structure_and_k_point_eV": 2.4, "nearest_and_most_shifted_atoms": {"columns": "atom, x, y and z (Å from the defect's middle), Bader charge (e), and initial-state shift (eV; Se 3d and Zn 2p) from its own site in the perfect crystal, or for one of the defect's own atoms from its reference", "rows": ["Cl1 0.000 0.000 0.000 -0.67 –", "Zn2 1.514 1.513 -1.516 +0.84 +0.58", "Zn3 -1.520 -1.518 -1.516 +0.84 +0.58", "Zn4 -1.521 1.518 1.520 +0.84 +0.59", "Zn5 1.519 -1.523 1.521 +0.84 +0.58", "Se6 2.827 2.829 0.019 -0.79 +0.39", "Se7 0.019 2.828 2.830 -0.79 +0.39", "Se8 2.828 -0.020 -2.830 -0.79 +0.39", "Se9 -0.021 2.829 -2.830 -0.79 +0.39", "Se10 2.829 0.018 2.830 -0.79 +0.39", "Se11 -2.832 2.829 -0.020 -0.79 +0.39", "Se12 2.829 -2.832 -0.019 -0.79 +0.39", "Se13 -2.831 0.018 -2.830 -0.79 +0.39", "Se14 0.017 -2.832 -2.830 -0.79 +0.38", "Se15 -2.832 -0.021 2.831 -0.79 +0.39", "Se16 -2.832 -2.832 0.019 -0.79 +0.39"]}, "primitive_cell_Å": ["2.8333 -2.8333 0.0000", "-2.8333 0.0000 -2.8333", "2.8333 2.8333 0.0000"], "supercell_matrix": [[-3, 0, 3], [-3, 0, -3], [-3, -6, -3]], "nearest_image_Å": 17}, "run_times": ["r²SCAN relaxation in VASP, with core levels and a triplet's single point (216 atoms): 1,691 s on 16 vCPUs (Intel Xeon).", "r²SCAN relaxation of the perfect cell in VASP, with core levels (216 atoms): 1,270 s on 16 vCPUs (AMD EPYC).", "r²SCAN single point in VASP, and its Bader charges in critic2, 2 runs (216 atoms): 962 to 1,269 s each on 16 vCPUs (AMD EPYC).", "r²SCAN single points without a core hole and with each, in VASP, from a semilocal warm-up, 3 runs (216 atoms): 1,303 to 2,112 s each on 16 vCPUs (Intel Xeon).", "HSE06 single point without a core hole, in VASP, from a semilocal warm-up, 2 runs (216 atoms): 5,213 to 6,090 s each on 16 vCPUs (Intel Xeon).", "HSE06 single point with a core hole, in VASP, from a semilocal warm-up, 4 runs (216 atoms): 4,066 to 6,619 s each on 16 vCPUs (AMD EPYC, Intel Xeon).", "PBEsol single points without a core hole and with each, in VASP, from a semilocal warm-up, 3 runs (216 atoms): 960 to 1,474 s each on 16 vCPUs (AMD EPYC, Intel Xeon).", "PBEsol single point without a core hole, in VASP, from a semilocal warm-up (216 atoms): 450 s on 16 vCPUs (AMD EPYC)."]}